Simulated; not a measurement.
{"formula": "V2Co3Ru", "space_group": "Cmmm", "property": "relaxed structure and formation energy", "method": {"name": "r²SCAN", "program": "dft", "known_error": "On magnetic metals in our tests, it missed measured formation enthalpies by 0.08 eV per atom and volumes by 2% on average. Its competing phases and elements may have used any of our builds. Put on one zero, their energies agreed within 0.13 meV per atom in nine of ten, but about one magnetic run in fifty ended in another state."}, "notes": ["A learned potential took the relaxation's first steps, and DFT finished it. No distortion of lower symmetry was looked for, except any that an order of spins or orbitals brings, so the crystal may be unstable against one.", "The hull is built from a list of measured and predicted phases of these elements, in the same method. Most of those were relaxed by a learned potential and then loosely by DFT, which in a few left the potential's cell as it was.", "In our tests the cohesive energies of 22 transition metals missed by 0.4 eV per atom on average, and a compound carries its elements' errors in proportion.", "The states at the Fermi level are averaged over about 0.1 eV.", "A label such as Co1 counts that element's sites, in the structure's order.", "The formation energy is relative to bcc V, ferromagnetic fcc Co (lower in r²SCAN than its usual form) and hcp Ru.", "Our list of phases has no other structure of this formula, so none was compared.", "r²SCAN puts the magnetic metals Cr, Fe and Co too low in energy beside many of their compounds, so one that has been made can seem unstable, most of all where that element is among its competing phases. In our tests, the formation energies of CoSb, Co₂P, Zr₂Co, HfCo₂, FeGe, FeSi and Cr₃Si lay about 0.1 to 0.2 eV per atom above measured ones, but those of Pt's alloys with Cr or Fe (CrPt₃, FePt, FePt₃ and Fe₃Pt) lay about as far below.", "r²SCAN can give a metal moments that are too large, or that the real one lacks, and can choose the wrong order."], "structure": {"cell": {"a": 3.649, "b": 11.065, "c": 3.531}, "sites": [["V", "4i", 0, 0.3374, 0], ["Co", "2c", 0.5, 0, 0.5], ["Co", "4j", 0, 0.167, 0.5], ["Ru", "2a", 0, 0, 0]], "relaxed_in": "r²SCAN", "before_relaxation": {"source": "a calculated one from the Alexandria database", "space_group": "Cmmm", "cell": {"a": 3.594, "b": 10.996, "c": 3.6}, "sites": [["V", "4i", 0, 0.34, 0], ["Co", "2c", 0.5, 0, 0.5], ["Co", "4j", 0, 0.1677, 0.5], ["Ru", "2a", 0, 0, 0]]}}, "values": {"formation_energy_eV_per_atom": -0.08, "energy_above_hull_meV_per_atom": 107, "cohesive_energy_eV_per_atom": 5.05, "band_gap_eV": 0.0, "states_at_fermi_level_per_eV_per_atom": 0.74, "unenhanced_sommerfeld_coefficient_mJ_per_K2_per_mol_of_atoms": 1.75, "density_g_per_cm3": 8.85, "volume_Å3_per_atom": 11.88, "magnetic_order": "antiferromagnetic", "kind_of_order_is_decided_in_this_method": true, "net_moment_μB_per_formula_unit": 0.0, "dimensions_of_bonding": 3, "is_polar": false, "nearest_neighbours_Å": {"V–Co": 2.52, "Co–Ru": 2.54}, "neighbours": {"V": "8 Co (2 at 2.52, 4 at 2.54 and 2 at 2.58 Å), 2 Ru at 2.56 Å and 2 V at 2.66 Å [cuboctahedron]", "Co1": "4 V at 2.52 Å, 4 Ru at 2.54 Å and 4 Co at 2.60 Å [cuboctahedron]", "Co2": "6 V (4 at 2.54 and 2 at 2.58 Å), 2 Ru at 2.56 Å and 4 Co (2 at 2.59 and 2 at 2.60 Å) [cuboctahedron]", "Ru": "8 Co (4 at 2.54 and 4 at 2.56 Å) and 4 V at 2.56 Å [cuboctahedron]"}, "shortest_distances_of_other_pairs_Å": {"Ru–Ru": 3.53}, "lowest_mixture_of_other_formulas": [{"formula": "V2Ru", "space_group": "I4/mmm", "share_of_atoms": 0.5, "formation_energy_eV_per_atom": -0.374, "structure_is_from": "OQMD"}, {"formula": "Co", "share_of_atoms": 0.5}], "energy_above_that_mixture_meV_per_atom": 107}, "run_times": {"relaxation_and_ground_state": ["The learned potential PET-OMat, first guess at the structure, which DFT may not use (6 atoms): 13 s on 4 vCPUs (AMD EPYC).", "r²SCAN single point, 2 runs (6 atoms, spin-polarised): 37 s (160 k-points) and 4.2 min (480 k-points, light settings) on 4 vCPUs (AMD EPYC).", "r²SCAN relaxation, 3 runs (spin-polarised): from 19 s (6 atoms, 576 k-points, 8 steps) to 25 s (12 atoms, 288 k-points, 6 steps) on 16 vCPUs (AMD EPYC), summing to 67 s.", "r²SCAN single point, 37 runs: from 8 s (6 atoms, 480 k-points, light settings) to 49 s (6 atoms, 480 k-points, spin-polarised, light settings) on 4 vCPUs (AMD EPYC), summing to 18 min.", "r²SCAN single point, 5 runs (12 atoms, spin-polarised): from 13 s (270 k-points, light settings) to 25 s (768 k-points) on 16 vCPUs (AMD EPYC), summing to 82 s.", "r²SCAN single point with band energies (12 atoms, 768 k-points, bands at 263 k-points, spin-polarised): 33 s on 16 vCPUs (AMD EPYC).", "Together these used 2.4 vCPU-hours."]}}